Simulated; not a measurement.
{"formula": "FeNi5", "space_group": "Cmmm", "property": "phonon spectrum", "method": {"name": "harmonic phonons by finite displacements in r²SCAN", "program": "The DFT code for the forces and phonopy 4.13 for the interpolation, with our own scripts for the force constants and sums", "known_error": "In our tests on crystals that r²SCAN makes magnetic metals, the highest optical frequency at Γ, without any longitudinal shift, was typically 4% from the measured one and at worst 19% (12 crystals), but it gave a stable ferromagnet (hcp Co) a large imaginary mode in two programs."}, "notes": ["The force constants are from frozen waves at 21 distinct wavevectors, on a superlattice that is at least 14 Å across.", "The electrons are smeared by 0.15 eV, which weakens any anomaly that comes from the Fermi surface.", "The sums over the modes are given whether or not the crystal survives to each temperature, and leave out anharmonicity, thermal expansion, the electrons' part and the spins' part.", "The k-points can move a metal's low modes far: in our tests a denser mesh raised one by half in one metal, and made a large imaginary one real in another.", "An instability that the Fermi surface causes between the calculated wavevectors could be missed, as could a weak one to a uniform strain.", "The Debye temperature is that of a Debye spectrum with the same mean frequency, and can lie far from the usual one, which rests on the sound waves.", "The dispersion's lines are in the reciprocal axes of the conventional cell, and run from Γ up to the wave that doubles the primitive cell. A point with * is interpolated, which is least sure for the lowest branches, and can make a real mode imaginary.", "Wavevectors q are in the reciprocal axes of the conventional cell. After ≡ comes the shortest equivalent one.", "The remaining notes are on the crystal's structure and ground state.", "r²SCAN puts the magnetic metals Cr, Fe and Co too low in energy beside many of their compounds, so one that has been made can seem unstable, most of all where that element is among its competing phases.", "r²SCAN can give a metal moments that are too large, or that the real one lacks, and can choose the wrong order."], "structure": {"cell": {"a": 3.505, "b": 10.454, "c": 3.514}, "sites": [["Fe", "2a", 0, 0, 0], ["Ni", "2c", 0.5, 0, 0.5], ["Ni", "4i", 0, 0.335, 0], ["Ni", "4j", 0, 0.1676, 0.5]], "relaxed_in": "r²SCAN", "starting_structure": "a calculated one from the Alexandria database"}, "values": {"has_imaginary_modes": false, "highest_frequency_cm-1": 301, "optical_frequencies_at_gamma_cm-1": [190, 190, 196, 196, 211, 216, 225, 228, 232, 249, 271, 275, 276, 287, 288], "frequencies_at_zone_boundary_cm-1": {"q = (1, 0, 0) ≡ (0, 1, 0)": [116, 118, 118, 119, 171, 172, 211, 219, 221, 222, 223, 228, 234, 246, 269, 276, 294, 301], "q = (1, 0, 1/2) ≡ (0, 1, 1/2)": [145, 146, 157, 159, 188, 194, 196, 197, 220, 238, 251, 254, 256, 259, 259, 262, 264, 272], "q = (1/2, 1/2, 1/2)": [146, 149, 151, 153, 157, 162, 169, 169, 196, 198, 200, 202, 272, 274, 281, 283, 298, 299], "q = (1/2, 1/2, 0)": [154, 158, 163, 167, 167, 174, 209, 212, 215, 227, 234, 245, 246, 260, 262, 263, 274, 278], "q = (0, 0, 1/2)": [158, 160, 161, 162, 177, 188, 194, 195, 221, 227, 237, 240, 243, 249, 263, 264, 271, 283]}, "dispersion_cm-1": {"(ζ, 0, 0)": {"ζ = 0": [0, 0, 0, 190, 190, 196, 196, 211, 216, 225, 228, 232, 249, 271, 275, 276, 287, 288], "ζ = 1/4*": [91, 91, 131, 194, 195, 206, 208, 208, 211, 221, 226, 234, 236, 268, 273, 276, 278, 281], "ζ = 1/2": [153, 153, 159, 162, 187, 188, 192, 196, 225, 232, 234, 242, 252, 259, 260, 264, 271, 279], "ζ = 3/4*": [108, 109, 148, 150, 196, 199, 201, 207, 211, 214, 225, 235, 252, 257, 263, 268, 285, 290], "ζ = 1": [116, 118, 118, 119, 171, 172, 211, 219, 221, 222, 223, 228, 234, 246, 269, 276, 294, 301]}, "(0, ζ, 0)": {"ζ = 0": [0, 0, 0, 190, 190, 196, 196, 211, 216, 225, 228, 232, 249, 271, 275, 276, 287, 288], "ζ = 1/4*": [32, 32, 46, 178, 179, 204, 205, 214, 217, 225, 228, 229, 252, 260, 267, 282, 287, 292], "ζ = 1/2": [62, 63, 90, 161, 162, 211, 213, 218, 220, 223, 224, 228, 238, 259, 259, 284, 288, 298], "ζ = 3/4*": [91, 92, 133, 141, 142, 206, 212, 218, 220, 222, 224, 228, 229, 251, 265, 279, 292, 301], "ζ = 1": [116, 118, 118, 119, 171, 172, 211, 219, 221, 222, 223, 228, 234, 246, 269, 276, 294, 301]}, "(0, 0, ζ)": {"ζ = 0": [0, 0, 0, 190, 190, 196, 196, 211, 216, 225, 228, 232, 249, 271, 275, 276, 287, 288], "ζ = 1/8*": [47, 48, 67, 192, 195, 197, 201, 209, 213, 213, 219, 242, 254, 270, 272, 274, 285, 287], "ζ = 1/4": [91, 92, 131, 192, 194, 199, 202, 203, 205, 206, 214, 252, 260, 262, 267, 269, 281, 283], "ζ = 3/8*": [129, 130, 181, 183, 185, 186, 190, 197, 198, 219, 227, 250, 256, 257, 262, 266, 271, 283], "ζ = 1/2": [158, 160, 161, 162, 177, 188, 194, 195, 221, 227, 237, 240, 243, 249, 263, 264, 271, 283]}}, "density_of_states": {"bin_width_cm-1": 20, "percent_of_modes": [0, 0, 0, 1, 1, 2, 4, 7, 11, 13, 15, 11, 8, 15, 11, 0]}, "mean_frequency_cm-1": 212, "mean_frequency_by_element_cm-1": {"Fe": 217, "Ni": 211}, "debye_temperature_of_the_mean_frequency_K": 407, "widest_gap_cm-1": 0, "zero_point_energy_meV_per_atom": 39.5, "vibrational_free_energy_meV_per_atom": {"50 K": 39, "100 K": 38, "200 K": 25, "298 K": 2, "600 K": -109, "1000 K": -316}, "vibrational_entropy_J_per_K_mol_atoms": {"50 K": 1.0, "100 K": 6.1, "200 K": 17.7, "298 K": 26.4, "600 K": 43.0, "1000 K": 55.6}, "isochoric_heat_capacity_J_per_K_mol_atoms": {"50 K": 3.2, "100 K": 12.3, "200 K": 20.5, "298 K": 22.8, "600 K": 24.4, "1000 K": 24.7}, "isochoric_specific_heat_at_298_K_J_per_g_K": 0.391, "mean_on_site_force_constant_N_per_m": {"Fe": 165, "Ni": 164}, "rms_displacement_along_one_axis_at_298_K_Å": {"Fe": 0.064, "Ni": 0.064}, "rms_displacement_along_one_axis_at_0_K_Å": {"Fe": 0.039, "Ni": 0.039}, "rms_displacement_by_axis_at_298_K_Å": {"Fe": {"a": 0.063, "b": 0.066, "c": 0.064}, "Ni": {"a": 0.064, "b": 0.064, "c": 0.064}}}, "ground_state": {"method": "r²SCAN", "program": "dft", "energy_above_hull_meV_per_atom": 3, "magnetic_order": "ferromagnetic"}, "notes_on_the_results": {"notes": ["The zone's boundary is listed only where a wave doubles the cell. The softest mode there has 72% of its kinetic energy on Ni and 28% on Fe, and moves the atoms mostly along a.", "The spectrum has no gap wider than 6 cm⁻¹.", "The forces are those of its calculated ferromagnetic order at 0 K."]}, "run_times": {"this_property": ["r²SCAN single point, 106 runs (spin-polarised): from 10 s (6 atoms, 1,536 k-points) to 12 min (24 atoms, 384 k-points) on 16 vCPUs, summing to 9.2 h.", "phonopy, phonon spectrum and thermal properties from given force constants (6 atoms): 2 s on 4 vCPUs (AMD EPYC).", "phonopy, phonon density of states from given force constants (6 atoms): 2 s on 4 vCPUs (AMD EPYC).", "phonopy, phonon dispersion from given force constants (6 atoms): 2 s on 4 vCPUs (AMD EPYC).", "Together these used 148 vCPU-hours."]}}